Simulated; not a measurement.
{"formula": "MgPd2Zn10", "space_group": "Fmmm", "property": "plasma frequency and Fermi velocity", "method": {"name": "r²SCAN", "program": "The DFT code and BoltzTraP2 26.3.1", "known_error": "In our tests on 28 metals, its plasma frequencies missed the measured ones by 13% in the median and were mostly too high, most of all in the magnets Fe and FeSn, at 1.7 and 2.6 times the measured."}, "notes": ["BoltzTraP2 interpolated the bands from 10456 irreducible k-points. The sums over the Fermi surface are at 300 K, without spin–orbit coupling. The plasma frequency is Drude's, unscreened. All electrons are taken to have one mean free path λ, which isn't calculated. Correlations that make electrons heavier are left out."], "structure": {"cell": {"a": 5.346, "b": 12.166, "c": 12.208}, "sites": [["Mg", "4a", 0, 0, 0], ["Pd", "8d", 0.25, 0, 0.25], ["Zn", "8e", 0.25, 0.25, 0], ["Zn", "16m", 0, 0.1098, 0.3918], ["Zn", "16m", 0, 0.1708, 0.1751]], "relaxed_in": "r²SCAN", "starting_structure": "a calculated one from the Alexandria database"}, "values": {"plasma_frequency_eV": 5.92, "rms_fermi_velocity_1e5_m_per_s": 8.74, "resistivity_times_mean_free_path_1e-16_ohm_m2": 13.3, "lowest_plasma_frequency_eV": 5.76, "highest_plasma_frequency_eV": 6.08, "resistivity_times_mean_free_path_along_best_axis_1e-16_ohm_m2": 12.7, "resistivity_times_mean_free_path_along_worst_axis_1e-16_ohm_m2": 13.8}, "ground_state": {"method": "r²SCAN", "program": "dft", "energy_above_hull_meV_per_atom": 102, "magnetic_order": "none"}, "notes_on_the_results": {"notes": ["The plasma frequency is 6.08 eV along a, 5.92 along c and 5.76 along b, with a root mean square of 5.92. On their own k-mesh, these sums have 0.27 states per eV and atom at the Fermi level.", "The resistivity times λ is 12.7 × 10⁻¹⁶ Ω m² along a, 13.5 along c and 13.8 along b, with a harmonic mean of 13.3."]}, "run_times": {"this_property": ["r²SCAN single point with band energies, 19 runs (13 atoms, 256 k-points): from 8 s (bands at 71 k-points) to 93 s (bands at 1,181 k-points) on 16 vCPUs, summing to 12 min.", "BoltzTraP2, band interpolation and Boltzmann transport, 4 runs (13 atoms, 7 bands): from 12 s (71 irreducible k-points) to 23 s (1,323 irreducible k-points) on 4 vCPUs (Intel Xeon), summing to 69 s.", "BoltzTraP2, band interpolation and Boltzmann transport, 2 runs (13 atoms, 7 bands): 40 s (3,541 irreducible k-points) and 5.3 min (10,456 irreducible k-points) on 32 vCPUs.", "Together these used 6.4 vCPU-hours."]}}